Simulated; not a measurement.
{"formula": "Y5Ir2In", "space_group": "I4/mcm", "property": "orbital make-up of the electronic states", "method": {"name": "r²SCAN, with Löwdin's projections of the states", "program": "our DFT code", "known_error": "In our tests on 61 crystals, our DFT code and VASP agreed within 0.05 eV on a centre and 1 point on a share nine times in ten, but another choice of orbitals often changes a share by 10 to 60% of itself, and typically moves a centre by 0.1 eV, or by 0.3 for an early metal's d and 0.7 for a metal's p."}, "notes": ["Our DFT code projects the states on free atoms' orbitals, made orthogonal by Löwdin's method, and our own script averages over energy, so counts and shares are approximate.", "A shell's centre is the mean energy of the middle 80% of its filled states, over all its element's atoms, and its marks are the means around their 10% and 90% points. Its count includes its share of the bonds, so a formally empty shell has one too.", "Energies are from the Fermi level, and states are counted down to −12 eV, or −17 for Y 4d, In 5s and In 5p. A shell may have gaps between its marks, so its centre is a mean and needn't be a level. Weight in a distant band can pull a mark far out, and the centre too.", "Densities of states are of both spins, and are converged to about 5%, except beside narrow peaks and in dips. Those at the Fermi level are averaged over about 0.1 eV, so beside a steep edge they take in its tail.", "The rest of the states lies in shells that aren't named, such as most elements' outer s, or in no orbital, as between the atoms. Most metals' empty p shells aren't projected on, so their neighbours' counts and shares take in part of that weight.", "The d shell of Y is wide enough to take in part of the neighbours' states, so its weight in the filled states and at the Fermi level can be too high.", "These states are calculated without spin–orbit coupling, which would split In 5p and Ir 5d."], "caution": "The crystal's structure or ground state is in some doubt; see the notes after the results.", "structure": {"cell": {"a": 7.781, "c": 13.573}, "sites": [["Y", "4c", 0, 0, 0], ["Y", "16l", 0.1586, 0.6586, 0.1332], ["Ir", "8h", 0.3589, 0.8589, 0], ["In", "4a", 0, 0, 0.25]], "relaxed_in": "r²SCAN", "starting_structure": "a calculated one from the Alexandria database"}, "values": {"filled_shells": {"Y 4d": {"electrons_per_atom": 1.9, "centre_eV": -2.14, "lower_mark_eV": -4.2, "upper_mark_eV": -0.3}, "Ir 5d": {"electrons_per_atom": 8.1, "centre_eV": -2.72, "lower_mark_eV": -3.5, "upper_mark_eV": -1.7}, "In 5s": {"electrons_per_atom": 1.2, "centre_eV": -5.76, "lower_mark_eV": -6.4, "upper_mark_eV": -3.6}, "In 5p": {"electrons_per_atom": 2.7, "centre_eV": -1.58, "lower_mark_eV": -3.4, "upper_mark_eV": -0.4}}, "states_at_the_fermi_level_per_eV_per_atom": 0.89, "mean_states_per_eV_per_atom_in_ranges_from_the_fermi_level": {"−1.5 to 0 eV": 0.61, "−0.3 to 0 eV": 0.75, "0 to 0.3 eV": 0.98, "0 to 1.5 eV": 0.96}, "shares_at_the_fermi_level_percent": {"Y 4d": 66, "In 5p": 10, "Ir 5d": 9, "the rest": 15}, "states_at_the_fermi_level_per_eV_per_atom_of_its_element": {"Y 4d": 0.94, "Ir 5d": 0.32, "In 5s": 0.016, "In 5p": 0.68}}, "ground_state": {"method": "r²SCAN", "program": "our DFT code", "energy_above_hull_meV_per_atom": 9, "magnetic_order": "ferromagnetic", "kind_of_order_is_decided_in_this_method": false}, "notes_on_the_results": {"notes": ["Within 1.5 eV of the Fermi level the density of states, per eV and atom and averaged over about 0.1 eV, is highest (1.18) at +1.20 eV. Within 1.5 eV of the Fermi level it is lowest (0.48) at −0.50 eV.", "The remaining notes are on the crystal's structure and ground state.", "The magnetic order is undecided, since the lowest states are too close to rank with confidence. DFT often gives a metal weak moments that the real one lacks, so this one's may not be real."]}, "run_times": {"this_property": ["Our DFT code, r²SCAN single point with density of states (16 atoms, 6×6×6 k-mesh, 10×10×10 k-mesh for the density of states, spin-polarised): 1.9 min on 16 vCPUs (AMD EPYC)."]}}